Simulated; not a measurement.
{"material": "amorphous SiO₂/largely crystalline HfO₂ with an oxide layer of 75% Al and 25% Pb", "family": "dipole layers between amorphous silica and largely crystalline hafnia", "design": {"dopant": "Pb", "codopant": "Al", "share": 75}, "added_cations_1e14_per_cm2": {"Al": 5.44, "Pb": 1.81}, "method": "Learned potentials made this structure. NEP89 quenched the two films, and PET-MAD relaxed them, and then, with every mass set to 25 u, melted the middle of the stack at 5000 K, held it at 3200 K for 4.5 ps, cooled it to 1400 K in 9 ps and then to 100 K, and relaxed it. r²SCAN at 500 eV (PAW, Γ point, dipole correction) then relaxed it for up to 12 steps, towards 0.12 eV/Å. Atoms tagged 0 stayed where the potentials put them, and those tagged 2 moved as one body. The undoped stacks' and crystalline oxides' values were calculated beforehand in the DFT code, with the same PAW files. A threshold shift is the vacuum step of a blank, which is the same stack with a layer of HfO₂, less this stack's.", "check_against_measurements": "This method missed its check: for six elements, differences between mean shifts were 0.32 V off, where 0.25 was allowed and predicting no change gives 0.44. That supports a large change's direction, and not its size. The other quantities are unchecked. Measured with Al alone, in other stacks: +40 mV for each 10¹⁴/cm² (Suarez-Segovia et al., IEEE Electron Device Letters), and +0.12 V for 0.56 nm of its oxide (Zheng et al., IEEE Transactions on Electron Devices, 2022). No measured shift was compared for Pb.", "limits": "There is no silicon channel, gate metal or fixed charge, and the layer was put at the interface by hand. The potentials have no explicit long-range electrostatics. PET-MAD's energies favour large dipoles more than r²SCAN's do, so it probably exaggerates differences between layers. The slab's free faces can set its gap. The melt's height is fixed by an assumed volume for each oxide, which the added thickness mostly repeats.", "note": "This is one small glass. Its step scatters from glass to glass by 0.6 to 1.2 V, depending on the layer, so only the mean of many is a prediction. A state's shares are as the DFT code divides it among the atoms, and another division would give other shares.", "zero_of_the_shifts": "The blank only adds HfO₂ to HfO₂, which should shift nothing, yet its vacuum step lies 0.26 ± 0.05 V from that of the stack with no layer, for an unknown cause. So the zero of these shifts is unsure by about that much, and those from the blank were mostly more negative than the measured ones. This layer's mean shift is negative from the blank and positive from the stack with no layer, so the calculation doesn't show which way it moves a threshold.", "threshold_shift_of_all_cells_V": {"mean": -0.208, "standard_error": 0.081, "cells": 128, "mean_from_the_stack_with_no_layer": 0.057}, "r2SCAN": {"vacuum_step_hafnia_less_silica_eV": -1.543, "slab_gap_eV": 3.938, "highest_filled_state_shares": {"Si": 0.01, "O": 0.95, "Hf": 0.03, "Al": 0.0, "Pb": 0.0}, "lowest_empty_state_shares": {"Si": 0.0, "O": 0.41, "Hf": 0.5, "Al": 0.01, "Pb": 0.07}, "threshold_shift_V": -0.54, "largest_force_left_eV_per_angstrom": 0.083, "dopants": {"Al": {"effective_coordination_number": 4.3, "oxygen_bond_angstrom": 1.808, "share_of_its_oxygens_on_Si": 0.36, "share_of_its_oxygens_on_Hf": 0.72}, "Pb": {"effective_coordination_number": 3.82, "oxygen_bond_angstrom": 2.43, "share_of_its_oxygens_on_Si": 0.22, "share_of_its_oxygens_on_Hf": 0.78}}, "Si_O_Si_bridges": 42, "oxygens_on_one_Si": 12, "O_O_bonds": 0}, "structure_from_the_learned_potentials": {"cell_angstrom": [10.5, 10.5, 29.0], "elements": "Si Si Si O O Si O Si O O O O O Si O Si O Si O O O Si O O Si O O O O O Si Si Si O Si Si O Si O O O O Si O Si O O O O O Si Si O O O Si Si O O O Si O O Si O O O O O O O O Hf O O O Hf O O O O O O O O O O O Hf Hf O O O O Hf O Hf Hf Hf Hf Hf O O O O Hf O Hf O Hf Hf O O O O Hf O O Hf O Hf Hf Hf O O Hf Hf O Hf Hf O O O O Hf O O O O O O O O O Al Pb O O O Pb Al O O O Al O Al O O Al O Al O", "tags": "1000001001111010101000100000111111001100000110100011111111101111011010001222122122122221111112211121212112121222112111222112211122122121112212211111111111111111111", "positions_angstrom": [[4.858, 4.747, 11.408], [4.351, 6.326, 8.986], [2.448, 8.462, 8.137], [2.838, 4.144, 6.297], [7.627, 9.33, 5.439], [5.653, 1.527, 7.886], [5.123, 0.782, 9.196], [7.677, 0.293, 6.134], [6.146, 0.677, 6.567], [1.612, 4.272, 13.055], [6.497, 0.037, 12.341], [4.204, 6.029, 10.602], [5.231, 2.788, 17.929], [7.079, 5.138, 6.239], [9.056, 10.255, 12.179], [1.261, 4.443, 6.547], [0.286, 6.091, 10.236], [0.442, 7.311, 6.488], [5.144, 9.057, 10.632], [1.574, 8.473, 6.754], [0.241, 3.421, 5.746], [9.214, 2.897, 6.062], [9.152, 4.102, 10.079], [8.537, 1.519, 5.403], [8.112, 7.9, 6.069], [5.745, 7.101, 8.828], [7.882, 7.853, 7.69], [10.353, 6.924, 7.938], [1.163, 3.576, 10.563], [1.989, 1.828, 12.418], [0.089, 7.519, 9.463], [9.657, 10.216, 10.691], [7.875, 4.874, 10.795], [3.808, 4.355, 16.026], [7.291, 6.694, 8.679], [4.309, 4.074, 6.976], [1.136, 8.065, 15.198], [7.885, 0.494, 13.066], [3.362, 9.729, 8.485], [4.557, 2.524, 7.288], [8.149, 4.062, 5.678], [8.451, 0.153, 7.551], [8.473, 1.536, 8.42], [9.592, 8.678, 10.059], [4.223, 10.133, 9.845], [7.405, 5.312, 7.831], [1.503, 8.296, 9.434], [3.285, 7.091, 8.051], [7.002, 2.208, 8.49], [9.685, 7.836, 5.635], [1.554, 9.537, 14.715], [0.814, 4.042, 14.453], [7.963, 6.362, 10.101], [5.167, 4.952, 12.99], [0.712, 0.137, 10.786], [1.897, 0.291, 11.842], [5.87, 9.036, 12.128], [8.988, 0.935, 9.833], [9.705, 4.066, 14.5], [4.376, 4.826, 8.41], [2.137, 3.343, 11.818], [6.313, 4.355, 10.679], [7.932, 10.419, 14.584], [0.234, 4.548, 9.666], [0.984, 4.418, 8.166], [3.255, 0.168, 11.004], [3.687, 3.596, 11.404], [9.368, 2.627, 7.66], [8.046, 2.104, 12.991], [7.318, 6.586, 5.505], [1.026, 5.926, 5.909], [5.529, 4.662, 6.05], [0.764, 10.109, 19.405], [3.89, 6.482, 21.775], [6.378, 1.236, 23.534], [3.89, 9.982, 21.776], [8.654, 3.632, 16.913], [6.42, 6.482, 21.577], [1.173, 6.478, 21.598], [5.434, 4.572, 19.863], [6.377, 4.733, 23.531], [3.578, 1.228, 23.594], [6.713, 6.71, 14.684], [8.817, 8.23, 23.597], [1.132, 4.729, 23.554], [6.378, 8.238, 23.527], [9.147, 2.975, 21.782], [0.511, 0.148, 15.249], [6.364, 9.882, 19.3], [7.088, 7.282, 16.692], [7.543, 0.068, 17.916], [2.229, 1.044, 19.616], [4.834, 8.806, 13.325], [6.419, 9.989, 21.573], [2.429, 6.479, 23.177], [4.962, 8.263, 19.89], [1.08, 6.746, 19.301], [5.461, 5.15, 14.934], [10.265, 1.227, 22.077], [8.827, 10.406, 16.367], [7.67, 9.98, 23.162], [5.838, 5.682, 17.128], [1.174, 9.98, 21.596], [2.494, 1.397, 16.912], [2.825, 3.5, 18.872], [2.429, 2.978, 23.177], [9.342, 6.939, 13.904], [10.262, 4.727, 22.08], [7.741, 3.363, 18.629], [7.67, 6.48, 23.164], [2.429, 9.979, 23.178], [9.147, 9.978, 21.78], [10.371, 8.242, 19.955], [0.046, 0.159, 17.656], [6.422, 2.978, 21.574], [0.94, 2.962, 19.446], [9.188, 1.874, 16.093], [5.516, 1.304, 19.932], [7.67, 2.976, 23.163], [3.577, 8.229, 23.594], [5.008, 4.732, 22.058], [4.388, 4.588, 18.09], [4.016, 8.237, 18.188], [1.174, 2.973, 21.595], [3.893, 2.98, 21.778], [10.107, 6.876, 15.678], [3.732, 1.476, 18.438], [8.795, 8.343, 16.314], [5.008, 8.233, 22.056], [5.01, 1.232, 22.057], [2.201, 8.587, 18.907], [1.133, 8.231, 23.554], [8.816, 4.726, 23.595], [1.182, 5.338, 15.412], [10.263, 8.23, 22.079], [0.118, 3.113, 17.614], [7.114, 7.996, 18.612], [10.275, 1.318, 20.024], [1.134, 1.231, 23.554], [8.82, 1.226, 23.596], [0.236, 4.832, 19.918], [9.147, 6.479, 21.785], [3.576, 4.731, 23.592], [5.248, 8.297, 16.463], [2.745, 5.841, 16.006], [7.683, 6.0, 19.642], [7.084, 3.87, 15.123], [1.338, 2.672, 15.111], [8.542, 5.692, 16.717], [3.427, 1.744, 14.917], [6.293, 2.933, 19.571], [3.066, 6.304, 17.796], [0.302, 6.658, 17.638], [3.834, 6.698, 14.972], [0.617, 1.596, 16.45], [1.738, 9.782, 13.091], [4.33, 8.403, 14.896], [3.105, 9.674, 15.287], [7.009, 7.894, 12.153], [8.183, 3.642, 13.719], [4.645, 10.17, 18.174], [7.791, 6.809, 13.221], [8.035, 5.041, 12.453]]}, "structure_after_r2SCAN": {"cell_angstrom": [10.5, 10.5, 29.0], "elements": "Si Si Si O O Si O Si O O O O O Si O Si O Si O O O Si O O Si O O O O O Si Si Si O Si Si O Si O O O O Si O Si O O O O O Si Si O O O Si Si O O O Si O O Si O O O O O O O O Hf O O O Hf O O O O O O O O O O O Hf Hf O O O O Hf O Hf Hf Hf Hf Hf O O O O Hf O Hf O Hf Hf O O O O Hf O O Hf O Hf Hf Hf O O Hf Hf O Hf Hf O O O O Hf O O O O O O O O O Al Pb O O O Pb Al O O O Al O Al O O Al O Al O", "tags": "1000001001111010101000100000111111001100000110100011111111101111011010001222122122122221111112211121212112121222112111222112211122122121112212211111111111111111111", "positions_angstrom": [[4.906, 4.759, 11.348], [4.351, 6.326, 8.986], [2.448, 8.462, 8.137], [2.838, 4.144, 6.297], [7.627, 9.33, 5.439], [5.653, 1.527, 7.886], [5.114, 0.827, 9.191], [7.677, 0.293, 6.134], [6.146, 0.677, 6.567], [1.789, 4.46, 12.865], [6.703, 0.232, 12.038], [4.208, 6.045, 10.597], [5.464, 3.218, 17.697], [7.079, 5.138, 6.239], [9.248, 10.4, 12.176], [1.261, 4.443, 6.547], [0.287, 6.096, 10.236], [0.442, 7.311, 6.488], [5.231, 9.105, 10.512], [1.574, 8.473, 6.754], [0.241, 3.421, 5.746], [9.214, 2.897, 6.062], [9.169, 4.104, 10.036], [8.537, 1.519, 5.403], [8.112, 7.9, 6.069], [5.745, 7.101, 8.828], [7.882, 7.853, 7.69], [10.353, 6.924, 7.938], [1.19, 3.58, 10.499], [2.022, 1.906, 12.345], [0.096, 7.525, 9.464], [9.744, 10.269, 10.648], [7.917, 4.902, 10.741], [3.966, 4.714, 15.86], [7.291, 6.694, 8.679], [4.309, 4.074, 6.976], [1.394, 8.291, 15.134], [8.01, 0.718, 12.886], [3.362, 9.729, 8.485], [4.557, 2.524, 7.288], [8.149, 4.062, 5.678], [8.451, 0.153, 7.551], [8.473, 1.536, 8.42], [9.632, 8.718, 10.06], [4.244, 10.156, 9.801], [7.405, 5.312, 7.831], [1.52, 8.281, 9.439], [3.285, 7.091, 8.051], [7.002, 2.208, 8.49], [9.685, 7.836, 5.635], [1.714, 9.76, 14.571], [0.992, 4.314, 14.269], [8.018, 6.392, 10.069], [5.21, 4.993, 12.919], [0.798, 0.217, 10.631], [1.942, 0.379, 11.731], [6.058, 9.227, 11.934], [9.0, 0.96, 9.827], [9.883, 4.337, 14.304], [4.376, 4.826, 8.41], [2.217, 3.4, 11.705], [6.361, 4.389, 10.632], [7.942, 10.75, 14.438], [0.239, 4.563, 9.642], [0.984, 4.418, 8.166], [3.333, 0.236, 10.973], [3.778, 3.571, 11.298], [9.368, 2.627, 7.66], [8.186, 2.327, 12.782], [7.318, 6.586, 5.505], [1.026, 5.926, 5.909], [5.529, 4.662, 6.05], [1.031, 10.516, 19.155], [4.208, 6.918, 21.51], [6.695, 1.671, 23.269], [4.208, 10.417, 21.512], [8.859, 3.95, 16.688], [6.738, 6.918, 21.312], [1.491, 6.914, 21.334], [5.692, 4.999, 19.62], [6.694, 5.169, 23.267], [3.896, 1.664, 23.33], [6.905, 6.943, 14.452], [9.135, 8.665, 23.333], [1.45, 5.164, 23.29], [6.695, 8.674, 23.262], [9.465, 3.411, 21.518], [0.678, 0.4, 15.056], [6.608, 10.297, 19.054], [7.277, 7.641, 16.416], [7.794, 0.46, 17.686], [2.495, 1.455, 19.37], [5.042, 9.112, 13.15], [6.737, 10.425, 21.308], [2.747, 6.915, 22.913], [5.213, 8.689, 19.626], [1.351, 7.154, 19.017], [5.64, 5.408, 14.79], [10.582, 1.662, 21.813], [9.024, 10.736, 16.121], [7.988, 10.416, 22.897], [6.036, 6.062, 16.9], [1.492, 10.416, 21.332], [2.706, 1.711, 16.684], [3.054, 3.889, 18.623], [2.747, 3.413, 22.913], [9.568, 7.183, 13.634], [10.58, 5.162, 21.815], [8.002, 3.749, 18.431], [7.988, 6.915, 22.9], [2.747, 10.415, 22.914], [9.464, 10.413, 21.516], [10.661, 8.664, 19.699], [0.245, 0.529, 17.435], [6.74, 3.414, 21.31], [1.181, 3.374, 19.19], [9.394, 2.194, 15.83], [5.77, 1.725, 19.677], [7.988, 3.412, 22.899], [3.895, 8.665, 23.329], [5.326, 5.167, 21.794], [4.59, 5.0, 17.891], [4.259, 8.662, 17.933], [1.492, 3.409, 21.331], [4.21, 3.416, 21.514], [10.271, 7.146, 15.437], [3.972, 1.879, 18.178], [9.001, 8.666, 16.002], [5.325, 8.669, 21.791], [5.328, 1.667, 21.793], [2.445, 9.027, 18.591], [1.451, 8.666, 23.29], [9.134, 5.162, 23.331], [1.368, 5.622, 15.187], [10.581, 8.665, 21.815], [0.331, 3.455, 17.366], [7.342, 8.388, 18.319], [10.545, 1.738, 19.768], [1.452, 1.666, 23.29], [9.138, 1.661, 23.332], [0.515, 5.252, 19.664], [9.465, 6.914, 21.521], [3.894, 5.166, 23.328], [5.469, 8.678, 16.201], [2.902, 6.21, 15.797], [8.0, 6.42, 19.35], [7.276, 4.107, 15.003], [1.523, 2.947, 14.914], [8.74, 6.015, 16.479], [3.609, 2.015, 14.667], [6.534, 3.357, 19.321], [3.252, 6.705, 17.59], [0.48, 6.999, 17.416], [4.039, 7.018, 14.781], [0.809, 1.903, 16.241], [1.78, 9.834, 12.938], [4.504, 8.718, 14.685], [3.279, 9.992, 15.066], [7.185, 8.087, 11.968], [8.348, 3.818, 13.6], [4.909, 10.581, 17.905], [7.995, 7.0, 13.009], [8.115, 5.19, 12.367]]}, "run_times": ["melt and quench of 2 cells with the learned potential PET-MAD, 64 runs (163 atoms): 2,264 to 5,360 s each on 4 vCPUs (AMD EPYC, Intel Xeon).", "r²SCAN relaxation, 128 runs (163 atoms): 98 to 851 s each on 16 vCPUs (AMD EPYC, Intel Xeon).", "HSE06 single point, 4 runs (163 atoms): 408 to 839 s each on 16 vCPUs (AMD EPYC, Intel Xeon)."]}